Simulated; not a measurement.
{"formula": "CaRh2Sn2", "space_group": "P4/nmm", "property": "surface energy and work function", "of": {"face": "(1 0 1)", "termination": "half a plane of Ca, with RhSn at 1.00 Å beneath it as cut"}, "method": {"name": "r²SCAN on a slab", "program": "dft", "known_error": "In our r²SCAN tests, work functions were 0.2 eV too low on average and up to 0.7 (37 faces of 16 crystals), and five elements' mean surface energies within 21% of measurement; compounds' are untested."}, "notes": ["The surface stress is rough: in our test on one face of a metal, it went from 0.8 to 1.9 N/m with the mesh and the thickness.", "The cut leaves half of one plane on each side, and a face that ends in a whole plane can have very different values.", "The cut breaks 19.3 Ca–Sn (3.38 to 3.55 Å), 11.6 Ca–Rh (3.42 to 3.43 Å), 7.7 Rh–Sn (2.61 to 2.64 Å), 3.9 Rh–Rh (3.15 Å) and 3.9 Sn–Sn (3.15 Å) bonds per nm², for the two new faces together.", "The slab is bare and stoichiometric. A learned potential (PET-OMat) chose its cut and starting positions, from which r²SCAN relaxed it. A reconstruction may have been missed, and no other thickness was tried.", "The values leave out spin–orbit coupling."], "structure": {"origin_choice": 2, "cell": {"a": 4.451, "c": 10.752}, "sites": [["Ca", "2c", 0.25, 0.25, 0.2426], ["Rh", "2a", 0.75, 0.25, 0], ["Rh", "2c", 0.25, 0.25, 0.6324], ["Sn", "2b", 0.75, 0.25, 0.5], ["Sn", "2c", 0.25, 0.25, 0.8729]], "relaxed_in": "r²SCAN", "starting_structure": "a calculated one from the Alexandria database", "slab": {"atoms": 30, "thickness_A": 12.3, "surface_cell": {"a": 4.45, "b": 11.64, "gamma": 90.0}}}, "values": {"surface_energy_J_per_m2": 1.1, "work_function_eV": 3.53, "tensile_surface_stress_averaged_over_directions_N_per_m": 1.5, "outer_atoms_move_out_from_slab_middle_A": {"Ca": -0.48}}, "ground_state": {"method": "r²SCAN", "program": "dft", "energy_above_hull_meV_per_atom": 0, "magnetic_order": "none"}, "notes_on_the_results": {"notes": ["Another cut of this face gives 1.11 J/m², as the mean of its two sides.", "Another cut of this face gives 1.11 J/m²."]}, "run_times": {"this_property": ["The learned potential PET-OMat, first guess at the structure, which DFT may not use (10 atoms): 7 s on 4 vCPUs (AMD EPYC).", "The learned potential PET-OMat, screening and relaxations of candidate slabs, 3 runs (at most 112 atoms): from 31 s (1 face) to 7.0 min (13 faces) on 16 vCPUs (AMD EPYC), summing to 9.2 min.", "r²SCAN relaxation in a fixed cell, 6 runs (cell with vacuum): from 10 s (10 atoms, 81 k-points, 4 steps) to 2.0 min (30 atoms, 36 k-points, 5 steps) on 16 vCPUs, summing to 6.1 min.", "r²SCAN single point (10 atoms, 169 k-points, cell with vacuum): 19 s on 4 vCPUs (AMD EPYC).", "r²SCAN single point, 9 runs: from 14 s (10 atoms, 1,183 k-points) to 54 s (30 atoms, 65 k-points, cell with vacuum) on 16 vCPUs, summing to 4.8 min.", "Together these used 5.4 vCPU-hours.", "These runs were for 6 cuts of its faces together."]}}